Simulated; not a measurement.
{"formula": "NbRu2Pt", "space_group": "P4/mmm", "property": "plasma frequency and Fermi velocity", "method": {"name": "r²SCAN", "program": "The DFT code and BoltzTraP2 26.3.1", "known_error": "In our tests on 28 metals, its plasma frequencies missed the measured ones by 13% in the median and were mostly too high, most of all in the magnets Fe and FeSn, at 1.7 and 2.6 times the measured."}, "notes": ["BoltzTraP2 interpolated the bands from 320 irreducible k-points. The sums over the Fermi surface are at 300 K, without spin–orbit coupling. The plasma frequency is Drude's, unscreened. All electrons are taken to have one mean free path λ, which isn't calculated. Correlations that make electrons heavier are left out."], "structure": {"cell": {"a": 3.918, "c": 3.848}, "sites": [["Nb", "1a", 0, 0, 0], ["Ru", "2e", 0, 0.5, 0.5], ["Pt", "1c", 0.5, 0.5, 0]], "relaxed_in": "r²SCAN", "starting_structure": "a calculated one from the Alexandria database"}, "values": {"plasma_frequency_eV": 6.07, "rms_fermi_velocity_1e5_m_per_s": 5.54, "resistivity_times_mean_free_path_1e-16_ohm_m2": 8.1, "lowest_plasma_frequency_eV": 5.53, "highest_plasma_frequency_eV": 6.33, "resistivity_times_mean_free_path_along_best_axis_1e-16_ohm_m2": 7.56, "resistivity_times_mean_free_path_along_worst_axis_1e-16_ohm_m2": 9.48}, "ground_state": {"method": "r²SCAN", "program": "dft", "energy_above_hull_meV_per_atom": 0, "magnetic_order": "none"}, "notes_on_the_results": {"notes": ["The plasma frequency is 6.33 eV in the ab plane and 5.53 along c, with a root mean square of 6.07. On their own k-mesh, these sums have 0.68 states per eV and atom at the Fermi level.", "The resistivity times λ is 7.56 × 10⁻¹⁶ Ω m² in the ab plane and 9.48 along c, with a harmonic mean of 8.10."]}, "run_times": {"this_property": ["r²SCAN single point with band energies, 3 runs (4 atoms, 686 k-points): from 10 s to 14 s (both of those: bands at 320 k-points) on 4 vCPUs (AMD EPYC), summing to 35 s.", "BoltzTraP2, band interpolation and Boltzmann transport, 2 runs (4 atoms, 7 bands): 16 s (128 irreducible k-points) and 17 s (320 irreducible k-points) on 4 vCPUs (AMD EPYC).", "Together these used 4.5 vCPU-minutes."]}}